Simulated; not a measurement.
{"formula": "Sc6CP3", "space_group": "P2_1/c", "property": "electric field gradients and quadrupole couplings", "method": {"name": "r²SCAN", "program": "dft", "known_error": "In our tests on 74 crystals, 83 quadrupole couplings of various elements lay typically 10% from the measured ones, and within 25% four times in five, though small ones can be far off."}, "notes": ["The gradients are for atoms at rest. Vzz is the tensor's principal value of largest size. A coupling is the size of eQVzz/h, for the isotope's tabulated quadrupole moment Q (Stone, IAEA, INDC(NDS)-0833, 2021). A site's number counts its element's sites in the structure's order."], "caution": "Some of these results are doubtful; see the notes after them.", "structure": {"cell": {"a": 6.02, "b": 6.848, "c": 10.537, "beta": 123.26}, "sites": [["Sc", "4e", 0.0884, 0.0493, 0.2361], ["Sc", "4e", 0.2177, 0.7011, 0.0637], ["Sc", "4e", 0.3722, 0.1659, 0.0577], ["C", "2a", 0, 0, 0], ["P", "2d", 0.5, 0, 0.5], ["P", "4e", 0.3016, 0.108, 0.7547]], "relaxed_in": "r²SCAN", "starting_structure": "a calculated one from the Alexandria database"}, "values": {"sites": {"Sc1": {"Vzz_1e21_V_per_m2": -4.11, "asymmetry": 0.9, "Vzz_axis": "at 14° to its shortest bond (to C)", "isotope": "45Sc", "quadrupole_coupling_size_MHz": 21.9, "highest_NQR_line_MHz": 4.28}, "Sc2": {"Vzz_1e21_V_per_m2": -5.52, "asymmetry": 0.67, "Vzz_axis": "towards a neighbouring C", "isotope": "45Sc", "quadrupole_coupling_size_MHz": 29.3, "highest_NQR_line_MHz": 5.99}, "Sc3": {"Vzz_1e21_V_per_m2": -4.46, "asymmetry": 0.9, "Vzz_axis": "at 14° to its shortest bond (to C)", "isotope": "45Sc", "quadrupole_coupling_size_MHz": 23.7, "highest_NQR_line_MHz": 4.63}, "C": {"Vzz_1e21_V_per_m2": 0.56, "asymmetry": 0.91}, "P1": {"Vzz_1e21_V_per_m2": -2.53, "asymmetry": 0.29}, "P2": {"Vzz_1e21_V_per_m2": 2.26, "asymmetry": 0.69}}}, "ground_state": {"method": "r²SCAN", "program": "dft", "energy_above_hull_meV_per_atom": 66, "magnetic_order": "none"}, "notes_on_the_results": {"notes": ["At C, P1 and P2, a coarser mesh of k-points may change the gradient by up to a quarter, or by 0.04 × 10²¹ V/m² where it is small.", "Where the asymmetry is near 1, Vzz's sign and axis say little."]}, "run_times": {"this_property": ["r²SCAN single point with electric field gradients, 2 runs (20 atoms): 37 s (252 k-points) and 89 s (560 k-points) on 16 vCPUs (Intel Xeon)."]}}